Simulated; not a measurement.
{"formula": "MoO3", "space_group": "P6_3/m", "property": "relaxed structure and formation energy", "method": {"name": "r²SCAN", "program": "dft", "known_error": "On oxides and halides in our tests, it missed measured formation enthalpies by 0.07 eV per atom and volumes by 1% on average. Its competing phases and elements may have used one too. Put on one zero, their energies agreed within 0.13 meV per atom in nine of ten, but about one magnetic run in fifty ended in another state."}, "notes": ["The hull is built from a list of measured and predicted phases of these elements, in the same method. Most of those were relaxed by a learned potential and then loosely by DFT, which in a few left the potential's cell as it was.", "In our tests the cohesive energies of 22 transition metals missed by 0.4 eV per atom on average, and a compound carries its elements' errors in proportion.", "A label such as O1 counts that element's sites, in the structure's order.", "The formation energy is relative to bcc Mo and O₂ molecules.", "In a wide-gap oxide of Ti, V, Nb, Ta, Mo or W, the gap in r²SCAN is typically 0 to 15% below the measured edge of absorption, by our tests."], "values": {"formation_energy_eV_per_atom": -2.024, "energy_above_hull_meV_per_atom": 45, "cohesive_energy_eV_per_atom": 5.56, "band_gap_eV": 3.19, "gap_is_direct": false, "least_direct_gap_eV": 3.33, "density_g_per_cm3": 3.88, "volume_Å3_per_atom": 15.38, "magnetic_order": "none", "dimensions_of_bonding": 3, "is_polar": false, "nearest_neighbours_Å": {"Mo–O": 1.67}, "neighbours": {"Mo": "6 O (2 at 1.67 to 1.72, 2 at 1.96 and 2 at 2.25 to 2.38 Å, the nearest two 104° apart) [MoO₆ octahedron, uneven bonds, angles 73 to 104°]", "O1": "1 Mo at 1.67 Å", "O2": "2 Mo at 1.72 and 2.38 Å (157° apart)", "O3": "3 Mo (2 at 1.96 and 1 at 2.25 Å, the nearest two 141° apart)"}, "shortest_distances_of_other_pairs_Å": {"Mo–Mo": 3.39}, "lowest_mixture_of_other_formulas": [{"formula": "Mo9O26", "space_group": "P2/c", "share_of_atoms": 0.972, "formation_energy_eV_per_atom": -2.093, "structure_is_from": "the Materials Project"}, {"formula": "O2", "space_group": "C2/m", "share_of_atoms": 0.028, "formation_energy_eV_per_atom": -0.028, "structure_is_from": "the Materials Project"}], "energy_above_that_mixture_meV_per_atom": 12}, "measured": ["Measured on MoO3 (Pnma): band gap 2.9 eV.", "Measured on MoO3 (orthorhombic, Pnma): cohesive energy 2136 kJ/mol (atomization energy at 0 K).", "Measured on MoO3 (Pnma): density 4.7 g/cm³ (given as relative density).", "Measured on MoO3 (orthorhombic, Pnma): density 4.69 g/cm³.", "Measured on MoO3 (Pnma): density 4.696 g/cm³ (299 K).", "Measured on MoO3 (orthorhombic, Pnma): formation enthalpy -745.17 kJ/mol (298.15 K, combustion calorimetry).", "Measured on MoO3 (Pnma): formation enthalpy -176.5 kcal/mol (291 K).", "Measured on MoO3 (orthorhombic MoO3 type, Pnma): formation enthalpy -180.3 kcal/mol, or -1.955 eV/atom (298 K).", "Measured on MoO3 (α, orthorhombic, Pnma): optical gap 3.1 eV (powder, 298 K, approximate, UV-Vis diffuse reflectance).", "Measured on MoO3 (Pnma): optical gap 3.05 eV.", "Measured on MoO3 (orthorhombic alpha-MoO3, Pnma): smallest direct gap 3.2 eV (nanostructure, diffuse reflectance spectroscopy).", "Measured on MoO3 (Pnma): volume 12.69 Å³/atom (diffraction).", "Measured on MoO3 (Pnma): volume 12.68 Å³/atom (diffraction)."], "structure": {"cell": {"a": 10.745, "c": 3.692}, "sites": [["Mo", "6h", 0.1086, 0.461, 0.25], ["O", "6h", 0.0141, 0.2818, 0.25], ["O", "6h", 0.2153, 0.7155, 0.25], ["O", "6h", 0.5013, 0.422, 0.25]], "relaxed_in": "r²SCAN", "before_relaxation": {"source": "a calculated one from the Open Quantum Materials Database", "space_group": "P6_3/m", "cell": {"a": 10.452, "c": 3.707}, "sites": [["Mo", "6h", 0.1045, 0.4514, 0.25], ["O", "6h", 0.0074, 0.2636, 0.25], ["O", "6h", 0.2067, 0.7119, 0.25], ["O", "6h", 0.4989, 0.4181, 0.25]]}}, "notes_on_the_results": {"notes": ["DFT reaches this structure both by itself and after a learned potential has taken the relaxation's first steps. No distortion of lower symmetry was looked for, except any that an order of spins or orbitals brings, so the crystal may be unstable against one.", "Through its 6 O, Mo shares edges with 2 Mo, and corners with 4 Mo (Mo–O–Mo 141 to 157°).", "The crystal lies 45 meV per atom above another structure of this formula, one from the Materials Project in space group P2_1/c. That structure has a formation energy of −2.069 eV per atom and 13.4 Å³ per atom, and is listed with 32 atoms in its primitive cell. On its own mesh of k-points, that structure's gap is 2.0 eV in r²SCAN.", "Another structure of this formula, a measured one (COD 9014987) in space group Pnma, lies 17 meV per atom below the crystal.", "No moments survive from a start with parallel spins.", "The band gap is indirect, from K to a point near k = (0, 0, 0.42). The least direct gap lies at a point near k = (0.5, 0, 0.39). Here k is in the reciprocal axes of the conventional cell."]}, "run_times": {"relaxation_and_ground_state": ["The learned potential PET-MAD, first guess at the structure, which DFT may not use (24 atoms): 13 s on 4 vCPUs (Intel Xeon).", "r²SCAN single point, 2 runs (24 atoms, 54 k-points, spin-polarised): 22 to 28 s each on 4 vCPUs (AMD EPYC).", "r²SCAN single point (24 atoms, 160 k-points): 8 s on 16 vCPUs (AMD EPYC).", "r²SCAN relaxation (24 atoms, 54 k-points, 6 steps): 11 s on 16 vCPUs (AMD EPYC).", "r²SCAN relaxation (24 atoms, 24 k-points, 6 steps): 17 s on 4 vCPUs (AMD EPYC).", "r²SCAN single point with band energies, 2 runs (24 atoms, 54 k-points): 8 s (bands at 45 k-points) and 10 s (bands at 44 k-points) on 16 vCPUs (AMD EPYC).", "Together these used 15 vCPU-minutes."]}}